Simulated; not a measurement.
{"formula": "Ba2HfMoO6", "space_group": "I4/mmm", "property": "electronic permittivity and Born charges", "method": {"name": "HSE06 perturbation theory, with the ions held, on the structure from r²SCAN+U (U = 2.7 eV on Mo), in its magnetic order", "program": "dft", "known_error": "In our tests of HSE06 on 15 magnetic insulators, beside four in which it gave no value or didn't finish, the electronic permittivity was typically 6% from the measured one, and no crystal's mean error was much over 10%, except in two compounds of Eu, whose values were 20 and 51% too high, but no tested crystal had a moment on a 4d or 5d metal."}, "notes": ["The indices and the reflectance, at normal incidence, hold well below the gap and above the vibrations, and the polarisability is by Clausius and Mossotti's relation. A single permittivity is a mean over directions, and the single index and the reflectance follow from the mean electronic permittivity. The principal indices are listed lowest first, and the birefringence is their spread.", "Tensors have x along a and y in the plane of a and b, and a Born tensor is that of the atom at its site's listed position, with a row for each direction of the field. An element's sites are numbered in the structure's order.", "The structure's stability wasn't tested in HSE06.", "The values leave out spin–orbit coupling.", "The remaining notes are on the crystal's structure and ground state.", "The gap in r²SCAN+U may be too narrow, but a U on Mo or W can also open a gap in a crystal that is really a metal.", "r²SCAN+U can choose the wrong magnetic order, or give one to a crystal that really has none."], "caution": "Some of these results are doubtful; see the notes after them.", "values": {"electronic_permittivity": 4.93, "refractive_index": 2.22, "principal_refractive_indices": [2.213, 2.223, 2.223], "birefringence": 0.01, "reflectance_below_the_gap": 0.143, "electronic_polarisability_Å3_per_formula_unit": 19.1, "electronic_permittivity_tensor": [[4.94, 0, 0], [0, 4.94, 0], [0, 0, 4.9]], "born_charges_e": [{"site": "Ba", "mean": 2.78, "tensor": [[2.8, 0, 0], [0, 2.8, 0], [0, 0, 2.73]]}, {"site": "Hf", "mean": 6.39, "tensor": [[6.46, 0, 0], [0, 6.46, 0], [0, 0, 6.27]]}, {"site": "Mo", "mean": 5.26, "tensor": [[5.83, 0, 0], [0, 5.83, 0], [0, 0, 4.13]]}, {"site": "O1", "mean": -2.77, "tensor": [[-1.91, 0, 0], [0, -1.91, 0], [0, 0, -4.48]]}, {"site": "O2", "mean": -2.92, "tensor": [[-3.52, -1.52, 0], [-1.52, -3.52, 0], [0, 0, -1.73]]}]}, "structure": {"cell": {"a": 5.805, "c": 8.376}, "sites": [["Ba", "4d", 0, 0.5, 0.25], ["Hf", "2a", 0, 0, 0], ["Mo", "2b", 0, 0, 0.5], ["O", "4e", 0, 0, 0.2477], ["O", "8h", 0.2542, 0.2542, 0]], "relaxed_in": "r²SCAN+U (U = 2.7 eV on Mo)", "starting_structure": "a calculated one from the Alexandria database"}, "ground_state": {"method": "r²SCAN+U", "program": "dft", "energy_above_hull_meV_per_atom": 7, "magnetic_order": "antiferromagnetic"}, "notes_on_the_results": {"notes": ["Where the gap without exact exchange is narrow or closed, as it is here, HSE06's electronic permittivity can be far off."]}, "run_times": {"this_property": ["HSE06 single point (20 atoms, 36 k-points, spin-polarised): 3.8 min on 16 vCPUs (AMD EPYC).", "HSE06 DFPT permittivity and Born charges with their ground state (20 atoms, 36 k-points, further k-points of its own for the field's response, spin-polarised): 3.5 min on 32 vCPUs (AMD EPYC).", "Together these used 2.9 vCPU-hours."]}}